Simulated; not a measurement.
{"material": "amorphous SrO on Si", "family": "amorphous insulators on silicon, germanium and other cubic channels", "design": {"channel": "Si", "host": "Sr", "guest": null, "share": 0.1, "nitrogen": 0}, "what": "one periodic stack of amorphous SrO and Si(001), with two interfaces", "formula": "Sr55O71Si88", "method": "A stack is periodic, with two abrupt interfaces on Si(001), and has no native oxide, interlayer, hydrogen or fixed charge. The insulator has just enough extra anions to take the electrons of the faces' cut bonds. The insulator was melted and quenched between the faces by the learned potential PET-MAD, with every mass set to 25 u, under restraints that keep the channel whole, its back bonds free of anions, the anions apart and the film unpolarised. Then r²SCAN relaxed it for up to about eight steps at one k-point, with the channel's inner planes held, and lined up the two sides by the potentials at their atoms. The insulator's edges are medians over 6 cells of the glass alone, which PET-MAD quenched and r²SCAN relaxed. They are from PBE0 with 1/ε∞ of exact exchange, in one snapshot of PET-MAD's zero-point and 300 K vibrations. The channel's edges are HSE06's at r²SCAN's lattice, with the valence edge raised as spin–orbit coupling raises r²SCAN's. The code is our DFT code, but for the channel's lattice and spin–orbit shift and the glass's ε∞, which are VASP's.", "check_against_measurements": {"summary": "This method failed its check, against internal photoemission from one group on 12 channels and photoemission from seven groups on silicon. Between channels, a change in the insulator's conduction edge over the channel's valence edge was 0.68 eV off (root mean square), where 0.5 was allowed and predicting no change gives 0.70. A change of insulator was 0.69 eV off for electrons, against 0.64, and 0.87 for holes, against 0.92. Without silica, both were about twice as far off as predicting no change. Against internal photoemission, the conduction edges of insulators other than silica lay 0.5 eV too low on silicon, on average, and 0.5 eV too high on germanium. Barriers for holes were 0.7 eV too high on average, and Al₂O₃'s and HfO₂'s on silicon 0.9 to 2.3 eV too high. Nine of the alloy channels weren't compared, SiGe among them. The channel's gap, which the barrier for electrons subtracts, is unchecked, as are the density, the permittivity and the bonds.", "properties": {}}, "caveats": ["The potential feels no long-range field, and it sets where the ions near the interface end up, and so the interface's dipole. Melting eight pairs again in r²SCAN moved their mean barriers by up to 0.7 eV, and the standard errors leave that out.", "A stack has a gap if r²SCAN gives it over 0.3 eV at its one k-point. The others are averaged in, and the mean is unsound if they are the majority.", "By our own rule, a cell is partly crystallised if its cations' strongest Bragg peak is over half a perfect crystal's. Glassy ones have 0.15 to 0.4 of it, and some lie between.", "The hybrid's gaps of these glasses can miss those of real films by about 2 eV either way. Silica's is 9.9 eV against a measured 8.9 (Afanas'ev and Stesmans, 2000)."], "this_stack": {"electron_barrier_ev": 1.017, "hole_barrier_ev": 1.991, "r2scan_gap_at_one_k_point_ev": 1.233}, "mean_of_all_stacks": {"electron_barrier_ev": 0.735, "hole_barrier_ev": 2.273, "percent_with_a_gap": 80.0}, "partly_crystallised": false, "strongest_bragg_peak_of_the_cations": 0.233, "mean_atom_of_the_channel_faces": {"bonds_to_insulator_anions": 2.0, "bonds_to_insulator_cations": 0.0, "bonds_along_the_face": 0.0, "share_with_under_four_bonds": 0.0}, "largest_force_left_ev_angstrom": 0.104, "quench_ps": 13.8, "structure_from_learned_potential": {"lattice_angstrom": [[10.88, 0.0, 0.0], [0.0, 10.88, 0.0], [0.0, 0.0, 36.862]], "sites_fractional": [["Si", 0.9898, 0.9864, 0.3694], ["Si", 0.2745, 0.281, 0.3748], ["Si", 0.9822, 0.4808, 0.3687], ["Si", 0.2905, 0.7598, 0.3696], ["Si", 0.492, 0.9849, 0.3716], ["Si", 0.7771, 0.2592, 0.3713], ["Si", 0.4957, 0.4821, 0.3687], ["Si", 0.7715, 0.7777, 0.3671], ["Si", 0.1323, 0.3774, 0.3341], ["Si", 0.3772, 0.1311, 0.3371], ["Si", 0.1345, 0.8699, 0.3359], ["Si", 0.3883, 0.6222, 0.3306], ["Si", 0.6316, 0.3659, 0.3339], ["Si", 0.8842, 0.1266, 0.3316], ["Si", 0.6271, 0.8813, 0.3311], ["Si", 0.8739, 0.6238, 0.3328], ["Si", 0.0068, 0.2539, 0.2954], ["Si", 0.2525, 0.0029, 0.2979], ["Si", 0.0039, 0.7506, 0.2967], ["Si", 0.2516, 0.5031, 0.2954], ["Si", 0.501, 0.2478, 0.2966], ["Si", 0.7533, 0.0054, 0.2948], ["Si", 0.5055, 0.7527, 0.2942], ["Si", 0.748, 0.499, 0.2959], ["Si", 0.125, 0.125, 0.2583], ["Si", 0.375, 0.375, 0.2583], ["Si", 0.125, 0.625, 0.2583], ["Si", 0.375, 0.875, 0.2583], ["Si", 0.625, 0.125, 0.2583], ["Si", 0.875, 0.375, 0.2583], ["Si", 0.625, 0.625, 0.2583], ["Si", 0.875, 0.875, 0.2583], ["Si", 0.0, 0.0, 0.2214], ["Si", 0.25, 0.25, 0.2214], ["Si", 0.0, 0.5, 0.2214], ["Si", 0.25, 0.75, 0.2214], ["Si", 0.5, 0.0, 0.2214], ["Si", 0.75, 0.25, 0.2214], ["Si", 0.5, 0.5, 0.2214], ["Si", 0.75, 0.75, 0.2214], ["Si", 0.125, 0.375, 0.1845], ["Si", 0.375, 0.125, 0.1845], ["Si", 0.125, 0.875, 0.1845], ["Si", 0.375, 0.625, 0.1845], ["Si", 0.625, 0.375, 0.1845], ["Si", 0.875, 0.125, 0.1845], ["Si", 0.625, 0.875, 0.1845], ["Si", 0.875, 0.625, 0.1845], ["Si", 0.0, 0.25, 0.1476], ["Si", 0.25, 0.0, 0.1476], ["Si", 0.0, 0.75, 0.1476], ["Si", 0.25, 0.5, 0.1476], ["Si", 0.5, 0.25, 0.1476], ["Si", 0.75, 0.0, 0.1476], ["Si", 0.5, 0.75, 0.1476], ["Si", 0.75, 0.5, 0.1476], ["Si", 0.125, 0.125, 0.1107], ["Si", 0.375, 0.375, 0.1107], ["Si", 0.125, 0.625, 0.1107], ["Si", 0.375, 0.875, 0.1107], ["Si", 0.625, 0.125, 0.1107], ["Si", 0.875, 0.375, 0.1107], ["Si", 0.625, 0.625, 0.1107], ["Si", 0.875, 0.875, 0.1107], ["Si", 0.9997, 0.0001, 0.0738], ["Si", 0.2495, 0.2504, 0.0731], ["Si", 0.9981, 0.5022, 0.0728], ["Si", 0.2489, 0.7505, 0.0723], ["Si", 0.4993, 0.0004, 0.0727], ["Si", 0.748, 0.2513, 0.0729], ["Si", 0.4973, 0.5014, 0.0737], ["Si", 0.7482, 0.7512, 0.0742], ["Si", 0.122, 0.3757, 0.0358], ["Si", 0.3741, 0.1242, 0.0351], ["Si", 0.121, 0.8748, 0.0353], ["Si", 0.3746, 0.6252, 0.0351], ["Si", 0.6185, 0.3746, 0.0362], ["Si", 0.8722, 0.1232, 0.0366], ["Si", 0.6221, 0.871, 0.0362], ["Si", 0.871, 0.6289, 0.0362], ["Si", 0.0151, 0.2289, 0.9999], ["Si", 0.2282, 0.0185, 0.9989], ["Si", 0.974, 0.7732, 0.998], ["Si", 0.2668, 0.4808, 0.999], ["Si", 0.4769, 0.2695, 0.9976], ["Si", 0.7637, 0.9794, 0.0005], ["Si", 0.5175, 0.731, 0.9973], ["Si", 0.724, 0.5204, 0.0013], ["O", 0.7061, 0.0984, 0.7847], ["Sr", 0.8053, 0.5617, 0.4338], ["O", 0.9553, 0.3349, 0.8224], ["O", 0.5849, 0.795, 0.7987], ["Sr", 0.2637, 0.2853, 0.51], ["Sr", 0.5416, 0.6794, 0.5937], ["Sr", 0.2192, 0.7977, 0.6034], ["O", 0.7361, 0.8094, 0.8779], ["Sr", 0.5057, 0.3293, 0.5712], ["O", 0.2422, 0.9676, 0.6452], ["O", 0.218, 0.2439, 0.4137], ["Sr", 0.271, 0.0025, 0.5388], ["O", 0.5293, 0.6676, 0.6617], ["Sr", 0.6347, 0.9848, 0.8444], ["O", 0.8811, 0.8803, 0.3752], ["O", 0.5449, 0.3003, 0.6371], ["Sr", 0.9492, 0.1201, 0.8275], ["Sr", 0.1876, 0.4244, 0.5949], ["Sr", 0.3334, 0.6724, 0.5219], ["Sr", 0.4963, 0.6382, 0.7569], ["O", 0.3386, 0.8229, 0.7385], ["O", 0.8827, 0.5147, 0.8891], ["O", 0.9713, 0.2688, 0.9595], ["O", 0.2276, 0.2943, 0.8827], ["O", 0.0039, 0.6616, 0.8095], ["O", 0.1845, 0.8521, 0.4891], ["O", 0.098, 0.5071, 0.729], ["O", 0.1237, 0.1266, 0.9906], ["Sr", 0.5989, 0.3105, 0.768], ["Sr", 0.9817, 0.5156, 0.515], ["Sr", 0.28, 0.3708, 0.7527], ["Sr", 0.026, 0.6323, 0.6756], ["O", 0.753, 0.0315, 0.4939], ["O", 0.2143, 0.3283, 0.6538], ["O", 0.4688, 0.4419, 0.7231], ["O", 0.3894, 0.5272, 0.5727], ["O", 0.196, 0.5132, 0.4895], ["Sr", 0.4291, 0.6419, 0.8461], ["O", 0.8776, 0.373, 0.3811], ["O", 0.722, 0.7561, 0.4081], ["O", 0.0738, 0.1469, 0.4905], ["O", 0.3822, 0.8796, 0.3796], ["Sr", 0.4014, 0.853, 0.6787], ["O", 0.3706, 0.3746, 0.9885], ["Sr", 0.978, 0.8961, 0.5085], ["O", 0.5467, 0.5045, 0.8859], ["Sr", 0.3829, 0.3982, 0.9163], ["Sr", 0.8743, 0.2112, 0.5243], ["Sr", 0.5313, 0.976, 0.759], ["O", 0.8756, 0.1639, 0.655], ["Sr", 0.776, 0.6892, 0.8216], ["O", 0.0247, 0.719, 0.9604], ["O", 0.4021, 0.8426, 0.5636], ["Sr", 0.1141, 0.6815, 0.4497], ["Sr", 0.4868, 0.0048, 0.9365], ["O", 0.1943, 0.6163, 0.6359], ["O", 0.2694, 0.9789, 0.9584], ["O", 0.0337, 0.8778, 0.5723], ["Sr", 0.778, 0.9815, 0.4307], ["Sr", 0.5091, 0.7593, 0.4286], ["O", 0.2857, 0.6934, 0.4088], ["Sr", 0.6787, 0.1118, 0.6344], ["O", 0.7507, 0.1987, 0.4104], ["O", 0.7723, 0.145, 0.8823], ["Sr", 0.1725, 0.6759, 0.7658], ["O", 0.9267, 0.8186, 0.6552], ["Sr", 0.3817, 0.4796, 0.4492], ["Sr", 0.016, 0.3209, 0.6844], ["Sr", 0.1032, 0.8287, 0.848], ["Sr", 0.6965, 0.6248, 0.9155], ["Sr", 0.3026, 0.1303, 0.8376], ["O", 0.5524, 0.5419, 0.4051], ["O", 0.5959, 0.9728, 0.693], ["O", 0.7231, 0.5614, 0.5685], ["O", 0.625, 0.6274, 0.9865], ["O", 0.3121, 0.2167, 0.572], ["O", 0.0347, 0.997, 0.8847], ["Sr", 0.9909, 0.4982, 0.9448], ["Sr", 0.8678, 0.7371, 0.5948], ["O", 0.4667, 0.7837, 0.9595], ["O", 0.8701, 0.8791, 0.986], ["O", 0.9946, 0.3725, 0.5636], ["O", 0.7092, 0.0343, 0.9632], ["O", 0.9124, 0.6963, 0.48], ["Sr", 0.2181, 0.0313, 0.4479], ["Sr", 0.7599, 0.3738, 0.8533], ["O", 0.4877, 0.3552, 0.494], ["O", 0.4984, 0.6448, 0.4814], ["O", 0.7695, 0.3295, 0.7266], ["O", 0.3769, 0.1658, 0.7734], ["Sr", 0.5633, 0.1725, 0.4654], ["O", 0.0107, 0.0381, 0.4102], ["Sr", 0.8507, 0.9466, 0.9135], ["O", 0.5509, 0.0034, 0.4116], ["Sr", 0.2021, 0.0369, 0.7499], ["O", 0.0157, 0.5322, 0.4084], ["O", 0.3849, 0.3851, 0.3838], ["O", 0.0437, 0.1801, 0.7342], ["Sr", 0.6216, 0.9817, 0.5482], ["O", 0.5189, 0.2299, 0.9571], ["O", 0.8409, 0.3926, 0.4807], ["Sr", 0.0818, 0.4881, 0.8514], ["Sr", 0.3403, 0.1689, 0.6367], ["Sr", 0.7455, 0.2449, 0.9409], ["O", 0.6926, 0.87, 0.6024], ["Sr", 0.0157, 0.0038, 0.6344], ["Sr", 0.91, 0.439, 0.7676], ["Sr", 0.6585, 0.4348, 0.6806], ["O", 0.3287, 0.5528, 0.7926], ["O", 0.2238, 0.5258, 0.9591], ["O", 0.6949, 0.1854, 0.5693], ["Sr", 0.8199, 0.3869, 0.6012], ["Sr", 0.2448, 0.7452, 0.9392], ["Sr", 0.9928, 0.2629, 0.4372], ["Sr", 0.7105, 0.8071, 0.6678], ["Sr", 0.3639, 0.4985, 0.664], ["O", 0.14, 0.9999, 0.8088], ["Sr", 0.6432, 0.5085, 0.5092], ["Sr", 0.1319, 0.1431, 0.9201], ["O", 0.378, 0.0937, 0.4898], ["Sr", 0.83, 0.1233, 0.7258], ["O", 0.4451, 0.0229, 0.8746], ["O", 0.7771, 0.4646, 0.964], ["O", 0.8625, 0.5095, 0.6536], ["O", 0.237, 0.6744, 0.8783], ["O", 0.7005, 0.49, 0.7981]]}, "structure_after_r2scan": {"lattice_angstrom": [[10.88, 0.0, 0.0], [0.0, 10.88, 0.0], [0.0, 0.0, 36.862]], "sites_fractional": [["Si", 0.9857, 0.9853, 0.3683], ["Si", 0.2742, 0.2768, 0.3736], ["Si", 0.9779, 0.4791, 0.3667], ["Si", 0.2853, 0.7603, 0.3694], ["Si", 0.4893, 0.9825, 0.3713], ["Si", 0.7721, 0.2563, 0.369], ["Si", 0.4933, 0.4807, 0.3679], ["Si", 0.7694, 0.7764, 0.3671], ["Si", 0.1304, 0.3749, 0.3336], ["Si", 0.3771, 0.1287, 0.3364], ["Si", 0.1319, 0.8702, 0.3354], ["Si", 0.3849, 0.6224, 0.3308], ["Si", 0.6283, 0.3655, 0.3327], ["Si", 0.8817, 0.1243, 0.3304], ["Si", 0.6258, 0.8802, 0.3311], ["Si", 0.8719, 0.6248, 0.332], ["Si", 0.0054, 0.2524, 0.2949], ["Si", 0.252, 0.0016, 0.2974], ["Si", 0.0027, 0.7508, 0.2962], ["Si", 0.2507, 0.5018, 0.2953], ["Si", 0.499, 0.2468, 0.2958], ["Si", 0.7515, 0.0032, 0.2943], ["Si", 0.5039, 0.7515, 0.2943], ["Si", 0.7471, 0.4981, 0.2954], ["Si", 0.125, 0.125, 0.2583], ["Si", 0.375, 0.375, 0.2583], ["Si", 0.125, 0.625, 0.2583], ["Si", 0.375, 0.875, 0.2583], ["Si", 0.625, 0.125, 0.2583], ["Si", 0.875, 0.375, 0.2583], ["Si", 0.625, 0.625, 0.2583], ["Si", 0.875, 0.875, 0.2583], ["Si", 0.0, 0.0, 0.2214], ["Si", 0.25, 0.25, 0.2214], ["Si", 0.0, 0.5, 0.2214], ["Si", 0.25, 0.75, 0.2214], ["Si", 0.5, 0.0, 0.2214], ["Si", 0.75, 0.25, 0.2214], ["Si", 0.5, 0.5, 0.2214], ["Si", 0.75, 0.75, 0.2214], ["Si", 0.125, 0.375, 0.1845], ["Si", 0.375, 0.125, 0.1845], ["Si", 0.125, 0.875, 0.1845], ["Si", 0.375, 0.625, 0.1845], ["Si", 0.625, 0.375, 0.1845], ["Si", 0.875, 0.125, 0.1845], ["Si", 0.625, 0.875, 0.1845], ["Si", 0.875, 0.625, 0.1845], ["Si", 0.0, 0.25, 0.1476], ["Si", 0.25, 0.0, 0.1476], ["Si", 0.0, 0.75, 0.1476], ["Si", 0.25, 0.5, 0.1476], ["Si", 0.5, 0.25, 0.1476], ["Si", 0.75, 0.0, 0.1476], ["Si", 0.5, 0.75, 0.1476], ["Si", 0.75, 0.5, 0.1476], ["Si", 0.125, 0.125, 0.1107], ["Si", 0.375, 0.375, 0.1107], ["Si", 0.125, 0.625, 0.1107], ["Si", 0.375, 0.875, 0.1107], ["Si", 0.625, 0.125, 0.1107], ["Si", 0.875, 0.375, 0.1107], ["Si", 0.625, 0.625, 0.1107], ["Si", 0.875, 0.875, 0.1107], ["Si", 0.9994, 0.0003, 0.0738], ["Si", 0.2497, 0.2506, 0.0736], ["Si", 0.9979, 0.5026, 0.0731], ["Si", 0.249, 0.75, 0.0727], ["Si", 0.5, 0.0001, 0.0731], ["Si", 0.7481, 0.2511, 0.0731], ["Si", 0.4977, 0.5009, 0.0737], ["Si", 0.7483, 0.751, 0.0743], ["Si", 0.1221, 0.3763, 0.0366], ["Si", 0.3759, 0.1252, 0.036], ["Si", 0.1208, 0.8735, 0.0358], ["Si", 0.3745, 0.6253, 0.0355], ["Si", 0.6193, 0.3739, 0.0362], ["Si", 0.8715, 0.1232, 0.0367], ["Si", 0.6221, 0.8715, 0.0365], ["Si", 0.8709, 0.6283, 0.0365], ["Si", 0.0166, 0.2293, 0.001], ["Si", 0.2302, 0.0186, 0.0008], ["Si", 0.973, 0.7725, 0.9984], ["Si", 0.2666, 0.4801, 0.9997], ["Si", 0.4764, 0.2698, 0.9978], ["Si", 0.7639, 0.9785, 0.0006], ["Si", 0.5183, 0.7308, 0.9978], ["Si", 0.7247, 0.5203, 0.0013], ["O", 0.648, 0.0972, 0.779], ["Sr", 0.79, 0.546, 0.4301], ["O", 0.9572, 0.3477, 0.8253], ["O", 0.5608, 0.7826, 0.7996], ["Sr", 0.253, 0.2795, 0.508], ["Sr", 0.5034, 0.6668, 0.5943], ["Sr", 0.192, 0.7493, 0.5989], ["O", 0.7214, 0.8113, 0.8763], ["Sr", 0.4775, 0.3372, 0.5747], ["O", 0.1909, 0.9518, 0.6331], ["O", 0.2229, 0.2392, 0.4132], ["Sr", 0.2523, 0.9951, 0.5425], ["O", 0.5133, 0.673, 0.6631], ["Sr", 0.6158, 0.9685, 0.838], ["O", 0.8793, 0.8781, 0.3762], ["O", 0.5148, 0.3474, 0.6395], ["Sr", 0.9648, 0.1391, 0.8405], ["Sr", 0.1477, 0.3868, 0.5933], ["Sr", 0.308, 0.6706, 0.5191], ["Sr", 0.4561, 0.6624, 0.7536], ["O", 0.2944, 0.8466, 0.7392], ["O", 0.8753, 0.5278, 0.8881], ["O", 0.9747, 0.2705, 0.9605], ["O", 0.233, 0.2933, 0.8849], ["O", 0.997, 0.7001, 0.8155], ["O", 0.1465, 0.8468, 0.4931], ["O", 0.063, 0.5088, 0.7349], ["O", 0.1253, 0.1264, 0.9924], ["Sr", 0.5736, 0.3172, 0.7638], ["Sr", 0.9752, 0.4985, 0.5112], ["Sr", 0.2539, 0.3916, 0.7547], ["Sr", 0.0032, 0.6022, 0.6781], ["O", 0.7353, 0.0236, 0.4952], ["O", 0.1765, 0.3146, 0.6538], ["O", 0.4434, 0.4585, 0.7241], ["O", 0.3119, 0.54, 0.5768], ["O", 0.1816, 0.5094, 0.4848], ["Sr", 0.4242, 0.648, 0.8452], ["O", 0.8705, 0.3727, 0.3776], ["O", 0.7181, 0.7517, 0.4078], ["O", 0.0643, 0.1682, 0.486], ["O", 0.3807, 0.8766, 0.3789], ["Sr", 0.3291, 0.8306, 0.6755], ["O", 0.3701, 0.3745, 0.9885], ["Sr", 0.9339, 0.8479, 0.5144], ["O", 0.549, 0.5064, 0.8835], ["Sr", 0.3808, 0.4105, 0.9163], ["Sr", 0.8694, 0.2018, 0.5151], ["Sr", 0.4728, 0.0004, 0.7511], ["O", 0.8424, 0.0987, 0.6621], ["Sr", 0.7697, 0.679, 0.822], ["O", 0.0244, 0.7164, 0.9612], ["O", 0.3803, 0.8326, 0.563], ["Sr", 0.0943, 0.6806, 0.4473], ["Sr", 0.4884, 0.0034, 0.935], ["O", 0.2017, 0.6546, 0.6558], ["O", 0.2741, 0.9802, 0.9603], ["O", 0.9872, 0.7885, 0.5749], ["Sr", 0.7715, 0.9856, 0.4304], ["Sr", 0.5047, 0.7538, 0.4284], ["O", 0.2738, 0.6976, 0.4092], ["Sr", 0.6306, 0.1582, 0.6509], ["O", 0.7463, 0.1969, 0.4083], ["O", 0.7786, 0.1539, 0.8832], ["Sr", 0.1371, 0.6907, 0.766], ["O", 0.8695, 0.7684, 0.6602], ["Sr", 0.3659, 0.4745, 0.4468], ["Sr", 0.9667, 0.283, 0.6799], ["Sr", 0.1191, 0.8471, 0.8517], ["Sr", 0.6922, 0.6299, 0.9154], ["Sr", 0.3109, 0.1514, 0.8382], ["O", 0.5489, 0.537, 0.4051], ["O", 0.5091, 0.0001, 0.6829], ["O", 0.6548, 0.5129, 0.5688], ["O", 0.6249, 0.6267, 0.987], ["O", 0.2805, 0.2143, 0.5729], ["O", 0.0356, 0.9988, 0.8909], ["Sr", 0.9901, 0.4992, 0.9436], ["Sr", 0.823, 0.6676, 0.6015], ["O", 0.4688, 0.7827, 0.9597], ["O", 0.8692, 0.8777, 0.986], ["O", 0.9584, 0.3518, 0.5595], ["O", 0.7081, 0.0327, 0.9632], ["O", 0.8901, 0.6709, 0.4788], ["Sr", 0.1929, 0.0242, 0.4509], ["Sr", 0.7521, 0.3774, 0.8539], ["O", 0.4697, 0.348, 0.4932], ["O", 0.4783, 0.6367, 0.4804], ["O", 0.7308, 0.3042, 0.7161], ["O", 0.3472, 0.1854, 0.7702], ["Sr", 0.5405, 0.1567, 0.4672], ["O", 0.0076, 0.0411, 0.4087], ["Sr", 0.8408, 0.9485, 0.9121], ["O", 0.5454, 0.002, 0.4119], ["Sr", 0.167, 0.0583, 0.7545], ["O", 0.0096, 0.5227, 0.4076], ["O", 0.3816, 0.384, 0.3817], ["O", 0.9956, 0.1902, 0.7404], ["Sr", 0.599, 0.9723, 0.5543], ["O", 0.5194, 0.2289, 0.9575], ["O", 0.8269, 0.383, 0.4773], ["Sr", 0.07, 0.5173, 0.8506], ["Sr", 0.2981, 0.1426, 0.6366], ["Sr", 0.7469, 0.2456, 0.9422], ["O", 0.6687, 0.8247, 0.5971], ["Sr", 0.9639, 0.9418, 0.6325], ["Sr", 0.8988, 0.392, 0.7653], ["Sr", 0.6407, 0.4715, 0.6804], ["O", 0.3002, 0.5734, 0.7926], ["O", 0.2216, 0.5266, 0.9602], ["O", 0.6389, 0.1721, 0.5813], ["Sr", 0.7793, 0.3512, 0.5958], ["Sr", 0.2435, 0.7472, 0.9417], ["Sr", 0.9983, 0.2716, 0.4314], ["Sr", 0.6589, 0.8409, 0.6618], ["Sr", 0.343, 0.4826, 0.6642], ["O", 0.1411, 0.0282, 0.8151], ["Sr", 0.6292, 0.4973, 0.5049], ["Sr", 0.1445, 0.1428, 0.9239], ["O", 0.3558, 0.0825, 0.492], ["Sr", 0.7995, 0.1014, 0.7306], ["O", 0.4396, 0.0208, 0.8732], ["O", 0.7777, 0.4659, 0.9638], ["O", 0.8572, 0.4663, 0.6461], ["O", 0.2379, 0.6763, 0.881], ["O", 0.706, 0.4711, 0.7956]]}, "definitions": "The barrier for holes is the channel's valence edge less the insulator's, and that for electrons is the insulator's conduction edge less the channel's. By our own rule, the glass's valence edge passes over one filled level for every 20 anions, which in oxides usually puts it 0.2 to 0.7 eV under the highest, and with nitrogen can put it further. Its conduction edge passes over up to as many empty levels that are spread over fewer than ten atoms.", "run_times": ["r²SCAN and HSE06 on the channel's crystal in our DFT code (8 atoms): 26 s on 16 vCPUs (Intel Xeon).", "melt, quench and vibrations of the glass with PET-MAD, 6 runs (100 atoms): 852 to 1,405 s each on 4 vCPUs (AMD EPYC, Intel Xeon).", "r²SCAN relaxation of the glass in our DFT code, 6 runs (100 atoms): 129 to 1,080 s each on 16 vCPUs (AMD EPYC, Intel Xeon).", "levels of the glass in our DFT code, once with HSE06 and twice with dielectric-dependent PBE0, 6 runs (100 atoms): 289 to 394 s each on 16 vCPUs (AMD EPYC, Intel Xeon).", "melt and quench of the insulator on the channel with PET-MAD, 10 runs (214 atoms): 529 to 1,007 s each on 16 vCPUs (Intel Xeon).", "r²SCAN relaxation of the stack in our DFT code, 10 runs (214 atoms): 139 to 491 s each on 16 vCPUs (AMD EPYC, Intel Xeon)."]}